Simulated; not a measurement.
{"formula": "Hg2GeO4", "space_group": "Fddd", "property": "relaxed structure and formation energy", "method": {"name": "r²SCAN", "program": "dft", "known_error": "On layered and molecular crystals in our tests, it missed measured formation enthalpies by 0.09 eV per atom on average, and without dispersion forces made volumes 4% too large. Its competing phases and elements may have used any of our builds. Put on one zero, their energies agreed within 0.13 meV per atom in nine of ten, but about one magnetic run in fifty ended in another state."}, "notes": ["A learned potential took the relaxation's first steps, and DFT finished it. No distortion of lower symmetry was looked for, except any that an order of spins or orbitals brings, so the crystal may be unstable against one.", "The values with spin–orbit coupling rest on a further run, with no atom moved. All the others leave it out.", "The hull is built from a list of measured and predicted phases of these elements, in the same method. Most of those were relaxed by a learned potential and then loosely by DFT, which in a few left the potential's cell as it was.", "The gap in r²SCAN is typically 20 to 30% too narrow, by our tests."], "structure": {"origin_choice": 2, "cell": {"a": 6.686, "b": 10.81, "c": 11.49}, "sites": [["Hg", "16f", 0.125, 0.4481, 0.125], ["Ge", "8a", 0.125, 0.125, 0.125], ["O", "32h", 0.0191, 0.272, 0.4589]], "relaxed_in": "r²SCAN", "before_relaxation": {"source": "a measured one from the Crystallography Open Database", "space_group": "Fddd", "origin_choice": 2, "cell": {"a": 6.603, "b": 10.596, "c": 11.485}, "sites": [["Hg", "16f", 0.125, 0.4472, 0.125], ["Ge", "8a", 0.125, 0.125, 0.125], ["O", "32h", 0.0171, 0.268, 0.458]]}}, "values": {"formation_energy_eV_per_atom": -1.007, "energy_above_hull_meV_per_atom": 2, "cohesive_energy_eV_per_atom": 3.32, "band_gap_eV": 1.58, "gap_is_direct": true, "least_direct_gap_eV": 1.58, "density_g_per_cm3": 8.6, "volume_Å3_per_atom": 14.83, "magnetic_order": "none", "formation_energy_with_spin_orbit_eV_per_atom": -1.004, "band_gap_with_spin_orbit_eV": 1.56, "least_direct_gap_with_spin_orbit_eV": 1.59, "dimensions_of_bonding": 2, "is_polar": false, "nearest_neighbours_Å": {"Ge–O": 1.76, "Hg–O": 2.06}, "neighbours": {"Hg": "6 O (2 at 2.06, 2 at 2.69 and 2 at 2.74 Å, the nearest two 162° apart)", "Ge": "4 O at 1.76 Å [GeO₄ tetrahedron, angles 101 to 114°]", "O": "1 Ge at 1.76 Å and 3 Hg (1 at 2.06, 1 at 2.69 and 1 at 2.74 Å)"}, "shortest_distances_of_other_pairs_Å": {"Hg–Ge": 3.42, "Hg–Hg": 3.51}, "lowest_mixture_of_other_formulas": [{"formula": "HgO", "space_group": "Pnma", "share_of_atoms": 0.571, "formation_energy_eV_per_atom": -0.403, "structure_is_from": "the Materials Project"}, {"formula": "GeO2", "space_group": "P4_2/mnm", "share_of_atoms": 0.429, "formation_energy_eV_per_atom": -1.818, "structure_is_from": "the Materials Project"}], "energy_above_that_mixture_meV_per_atom": 2}, "measured": ["Measured at an unlisted temperature: a = 6.603 Å, b = 10.596 Å and c = 11.485 Å (Hesse and Eysel, Acta Crystallographica B 37, 429, 1981; COD 2106982). The relaxed volume is 3.4% larger. In the measured cell, the relaxed fractional coordinates put every atom within 0.05 Å of its measured place.", "Measured: volume 14.35 Å³/atom (diffraction)."], "notes_on_the_results": {"notes": ["Through its 6 O, Hg shares edges with 4 Hg and 1 Ge, and corners with 4 Hg (Hg–O–Hg 126°) and 4 Ge. Through its 4 O, Ge shares edges with 2 Hg, and corners with 8 Hg.", "The strongest bonds, judged by their lengths, form layers, and the shortest contact between those is Hg–O at 2.69 Å. The longer bonds between the layers would make it count as three-dimensional if all were about 0.1 Å shorter, so calling it layered says little about how firmly the layers hold.", "The formation energy is relative to solid Hg, diamond Ge and O₂ molecules.", "Learned potentials relaxed some other structures of this formula and put them higher, and DFT didn't calculate them. The nearest is in space group Pnma, and is estimated to lie about 65 meV per atom higher.", "The relaxed crystal is itself among the listed phases, one from the Materials Project, and the Materials Project or the COD lists a sample in its space group.", "No moments survive from a start with parallel spins.", "The band gap is direct, at Γ."]}, "run_times": {"relaxation_and_ground_state": ["r²SCAN single point, 2 runs (14 atoms): 7 s (3×3×3 k-mesh) and 13 s (45 k-points, spin-polarised) on 4 vCPUs (AMD EPYC).", "r²SCAN relaxation (14 atoms, 45 k-points, 9 steps): 22 s on 4 vCPUs (AMD EPYC).", "r²SCAN relaxation (14 atoms, 6×6×6 k-mesh, 2 steps): 9 s on 16 vCPUs (AMD EPYC).", "r²SCAN single point with band energies, 2 runs (14 atoms, 45 k-points): 12 s (bands at 30 k-points) and 16 s (bands at 57 k-points) on 4 vCPUs (AMD EPYC).", "r²SCAN+SOC single point with band energies (14 atoms, 3×3×3 k-mesh, bands at 9 k-points): 8 s on 16 vCPUs (AMD EPYC).", "Together these used 9.2 vCPU-minutes."]}}